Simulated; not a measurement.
{"formula": "Rb2P3", "space_group": "Fmmm", "property": "Seebeck coefficient against doping and temperature", "of": {"carriers": "electrons"}, "method": {"name": "Boltzmann equation at a constant relaxation time, on r²SCAN's bands with spin–orbit coupling and without rVV10", "program": "The DFT code and BoltzTraP2 26.3.1", "known_error": "In our tests on 18 doped crystals with gaps under 1 eV in r²SCAN, it missed 76 measured coefficients by 24 μV/K in the median, and nine in ten by under 100."}, "notes": ["BoltzTraP2 interpolated the bands from 123 k-points that symmetry leaves distinct, and misses further points near the edges by about 3 meV.", "Each mass is that of one parabolic band with as many electrons and the same conductivity or Seebeck coefficient. Those are of the electrons alone, and count the undoped crystal's own among them.", "The values without an axis are for grains of all orientations side by side.", "While one sign of carrier conducts, the coefficient depends on how the relaxation time changes with energy, and not on its length. The second set of values has scattering in proportion to the density of states, which in doped crystals missed measurements by more, nearly always falling short, and sometimes had the wrong sign.", "Doping only moves the Fermi level in the static crystal's bands, which is crude at 10²¹ per cm³. Phonon drag and polarons are left out, and whether the crystal can be so doped or so heated isn't calculated."], "caution": "Some of these results are doubtful; see the notes after them.", "structure": {"cell": {"a": 8.931, "b": 9.609, "c": 14.53}, "sites": [["Rb", "8f", 0.25, 0.25, 0.25], ["Rb", "8h", 0, 0.22, 0], ["P", "8i", 0, 0, 0.3508], ["P", "16n", 0.2083, 0, 0.4259]], "relaxed_in": "r²SCAN+rVV10", "starting_structure": "a measured one from the Crystallography Open Database"}, "values": {"net_doping_per_cm3": [1e+18, 1e+19, 1e+20, 1e+21], "seebeck_coefficient_microvolt_per_K": {"300 K": [-451, -258, -98, -49], "600 K": [-556, -360, -182, -83], "900 K": [-556, -440, -254, -118]}, "seebeck_coefficient_with_scattering_by_density_of_states_microvolt_per_K": {"300 K": [-396, -206, -55, 59], "600 K": [-486, -290, -108, 37], "900 K": [-492, -352, -162, -1]}, "seebeck_coefficient_by_axis_microvolt_per_K": {"a": {"300 K": [-461, -268, -109, -89], "600 K": [-591, -395, -223, -132], "900 K": [-579, -494, -309, -162]}, "b": {"300 K": [-450, -256, -95, -68], "600 K": [-557, -362, -186, -100], "900 K": [-453, -445, -262, -124]}, "c": {"300 K": [-450, -256, -96, -17], "600 K": [-546, -350, -168, -42], "900 K": [-589, -418, -229, -83]}}, "conductivity_over_relaxation_time_1e18_per_ohm_m_s": {"300 K": [0.045, 0.45, 4.1, 21], "600 K": [0.038, 0.37, 3.4, 18], "900 K": [0.03, 0.27, 2.5, 15]}, "conductivity_over_relaxation_time_by_axis_1e18_per_ohm_m_s": {"a": {"300 K": [0.021, 0.21, 2.0, 18], "600 K": [0.02, 0.2, 1.9, 17], "900 K": [0.02, 0.18, 1.7, 15]}, "b": {"300 K": [0.028, 0.28, 2.5, 14], "600 K": [0.023, 0.23, 2.1, 12], "900 K": [0.02, 0.17, 1.5, 10]}, "c": {"300 K": [0.087, 0.86, 7.7, 32], "600 K": [0.07, 0.69, 6.1, 25], "900 K": [0.05, 0.46, 4.1, 21]}}, "undoped_seebeck_coefficient_microvolt_per_K": {"600 K": -150, "900 K": -78}, "undoped_seebeck_coefficient_with_scattering_by_density_of_states_microvolt_per_K": {"600 K": -280, "900 K": -152}, "undoped_seebeck_coefficient_by_axis_microvolt_per_K": {"a": {"600 K": 81, "900 K": 21}, "b": {"600 K": 335, "900 K": 267}, "c": {"600 K": -653, "900 K": -462}}, "undoped_conductivity_over_relaxation_time_1e18_per_ohm_m_s": {"600 K": 0.00033, "900 K": 0.013}, "undoped_conductivity_over_relaxation_time_by_axis_1e18_per_ohm_m_s": {"a": {"600 K": 0.00021, "900 K": 0.01}, "b": {"600 K": 0.00034, "900 K": 0.014}, "c": {"600 K": 0.00042, "900 K": 0.016}}, "undoped_carriers_of_each_sign_per_cm3": {"600 K": 5000000000000000.0, "900 K": 2.8e+17}, "fermi_level_above_the_conduction_band_bottom_eV": {"300 K": [-0.07, -0.01, 0.09, 0.29], "600 K": [-0.21, -0.08, 0.06, 0.26], "900 K": [-0.38, -0.2, -0.01, 0.22]}, "conductivity_mass_in_electron_masses": {"300 K": [0.62, 0.63, 0.69, 1.3], "600 K": [0.75, 0.76, 0.83, 1.6], "900 K": [1.1, 1.1, 1.1, 1.9]}, "seebeck_mass_in_electron_masses": {"300 K": [0.72, 0.72, 0.76, 1.6], "600 K": [0.82, 0.82, 0.88, 1.4], "900 K": [1.0, 1.0, 1.1, 1.5]}, "highest_power_factor_over_relaxation_time_1e10_W_per_m_K2_s": {"300 K": 5.0, "600 K": 13, "900 K": 22}, "doping_at_that_power_factor_per_cm3": {"300 K": 1e+21, "600 K": 6e+20, "900 K": 6e+20}, "seebeck_coefficient_at_that_power_factor_microvolt_per_K": {"300 K": -49, "600 K": -96, "900 K": -141}, "with_a_coefficient_of_at_least_100_microvolt_per_K": {"highest_power_factor_over_relaxation_time_1e10_W_per_m_K2_s": {"300 K": 4.1, "600 K": 13}, "doping_at_that_power_factor_per_cm3": {"300 K": 6e+19, "600 K": 5e+20}, "seebeck_coefficient_at_that_power_factor_microvolt_per_K": {"300 K": -131, "600 K": -101}}, "gap_of_these_bands_eV": 0.97}, "ground_state": {"method": "r²SCAN+rVV10", "program": "dft", "energy_above_hull_meV_per_atom": 0, "magnetic_order": "none"}, "notes_on_the_results": {"notes": ["The undoped crystal's own electrons and holes change the coefficient by 10 μV/K or more up to 10¹⁸ per cm³ at 900 K, and the second set's often at heavier doping and lower temperature too. Those values hang on the gap, and on giving electrons and holes the same relaxation time. r²SCAN usually makes a gap too narrow. HSE06 gives these bands a gap of 1.35 eV.", "The bands have a gap of 0.97 eV, against a gap of 0.97 eV without spin–orbit coupling.", "Within 0.3 eV of their bottom, the conduction bands have minima at the zone-boundary point k = (0, 1, 0) (one valley) and at the zone-boundary point k = (1, 0, 0) (one valley, 0.26 eV higher). Here k is in the reciprocal axes of the conventional cell. Valleys with a barrier of under 15 meV between them count as one.", "The undoped values hang on the gap, and the coefficient above all on the assumption that electrons and holes have the same relaxation time. At 600 K they hold only for a perfect crystal, since a real one's defects can outnumber so few carriers. At 300 K the gap is too wide for the sums to give them.", "The highest power factor is sought among the dopings of 10¹⁷ to 10²¹ per cm³ that give the coefficient the carriers' own sign, and leave the Fermi level within 0.5 eV of the gap. At 300 K it is still rising at one of those limits. At 300 and 600 K its coefficient is under 100 μV/K in size, so the carriers' own conduction of heat would leave a poor thermoelectric.", "The remaining notes are on the crystal's structure and ground state.", "At its size, the gap in r²SCAN+rVV10 is typically 20 to 40% too narrow, by our tests, and can be under half the real one."]}, "run_times": {"this_property": ["r²SCAN single point, 2 runs (10 atoms): 9 s (32 k-points) and 14 s (147 k-points) on 4 vCPUs (AMD EPYC).", "r²SCAN single point with band energies, 2 runs (10 atoms, 32 k-points): 5 s (bands at 19 k-points) and 14 s (bands at 65 k-points) on 4 vCPUs (AMD EPYC).", "r²SCAN+SOC single point with band energies, 3 runs (10 atoms, 32 k-points): from 9 s (bands at 32 k-points) to 18 s (bands at 82 k-points) on 16 vCPUs (Intel Xeon), summing to 37 s.", "BoltzTraP2, band interpolation and Boltzmann transport (10 atoms, 6 bands, 123 irreducible k-points): 3 s on 4 vCPUs (Intel Xeon).", "BoltzTraP2, band interpolation and search for valleys (10 atoms, 6 bands, 123 irreducible k-points): 2 s on 4 vCPUs (Intel Xeon).", "Together these used 13 vCPU-minutes."]}}